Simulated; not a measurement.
{"formula": "LaFeCo3B", "space_group": "P6/mmm", "property": "magnetic ground state among collinear orders", "method": {"name": "r²SCAN", "program": "dft", "known_error": "On metals of V to Ni other than oxides and halides in our tests, it told rightly whether a magnet has a net moment or is an antiferromagnet in 82 of 96, made strong magnets' net moments 14% too large on average, and gave moments to 13 of 22 that have no magnetic order. Its competing phases and elements may have used any of our builds. Put on one zero, their energies agreed within 0.13 meV per atom in nine of ten, but about one magnetic run in fifty ended in another state."}, "notes": ["The moments are spins alone, and a site's is that within a sphere whose radius is about 0.4 of its atom's shortest bond.", "A label such as La1 counts that element's sites, in the structure's order.", "Moments that are too large can reverse the polarisation's sign, as they do in iron.", "r²SCAN puts the magnetic metals Cr, Fe and Co too low in energy beside many of their compounds, so one that has been made can seem unstable, most of all where that element is among its competing phases.", "In our tests r²SCAN made most magnetic metals' net moments too large, a few by over half. A weak moment can be several times too large, and even a large one may not be real."], "caution": "Some of these results are doubtful; see the notes after them.", "values": {"magnetic_order": "ferromagnetic", "kind_of_order_is_decided_in_this_method": false, "net_moment_μB_per_formula_unit": 4.96, "magnetisation_T": 0.74, "site_moments_μB": {"La1": -0.2, "La2": -0.21, "Fe": 2.94, "Co": 0.99, "B": -0.08}, "spin_polarisation_at_fermi_level_percent": -58, "list_of_orders": [{"order": "parallel spins", "energy_meV_per_magnetic_atom": 0}, {"order": "spins opposed in none of the Co–Fe pairs at 2.47 Å, half of the Co–Co pairs at 2.83 Å and none of the Fe–Fe pairs at 2.99 Å", "energy_meV_per_magnetic_atom": 4.0}, {"order": "spins opposed in none of the Co–Fe pairs at 2.47 Å, all of the Co–Co pairs at 2.83 Å and none of the Fe–Fe pairs at 2.99 Å (1.3 μB on Co)", "energy_meV_per_magnetic_atom": 4.7}]}, "structure": {"cell": {"a": 5.177, "c": 6.761}, "sites": [["La", "1a", 0, 0, 0], ["La", "1b", 0, 0, 0.5], ["Fe", "2c", "1/3", "2/3", 0], ["Co", "6i", 0.5, 0, 0.2904], ["B", "2d", "1/3", "2/3", 0.5]], "relaxed_in": "r²SCAN", "starting_structure": "a guess, made by putting other elements into another crystal's structure, and relaxing or resizing it with learned potentials"}, "ground_state": {"method": "r²SCAN", "program": "dft", "energy_above_hull_meV_per_atom": 138}, "notes_on_the_results": {"notes": ["By their coarse meshes of k-points, the list's energies can be several meV off.", "The polarisation is averaged over about 0.1 eV, and is negative since it favours the minority spin.", "The magnetic order is undecided, since the lowest states are too close to rank with confidence. One of them has opposed spins and no net moment, and the values are for another.", "This is the lowest state found from 28 collinear starts. The list's distances and energies, per Fe or Co atom, are from rougher runs with fewer k-points, on the structure relaxed from parallel spins. With the two compared states relaxed and with the full k-points, the best other state (spins opposed in none of the Co–Fe pairs at 2.47 Å, all of Co–Co at 2.83 Å and none of Fe–Fe at 2.99 Å) lies 1.5 meV per Fe or Co atom higher. The list leaves out further states, from +40 up."]}}